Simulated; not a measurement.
{"formula": "YInSeS", "space_group": "P-6m2", "property": "lattice thermal conductivity", "of": {"temperature_K": 600}, "method": {"name": "the phonons' Boltzmann equation by relaxation times, with three-phonon and isotope scattering, and wave-like tunnelling between branches, on forces from r²SCAN+rVV10", "program": "The DFT code and phono3py 4.13, with our own scripts for the force constants", "known_error": "In our tests near 300 K, some in PBEsol, crystals that were too anharmonic for this method or had imaginary modes came out at 0.3 to 4 times the measured value."}, "notes": ["Se and S are ordered here on sites with like surroundings, over which a real sample may mix them at random. The conductivity is the ordered model's. Scattering by disorder is left out, so the disordered alloy's may be several times lower, above all where it mixes unlike masses.", "An element's sites are numbered in the order in which the structure lists them.", "Wavevectors q are in the reciprocal axes of the conventional cell."], "caution": "Some of these results are doubtful; see the notes after them.", "structure": {"cell": {"a": 4.017, "c": 15.207}, "sites": [["Y", "2g", 0, 0, 0.2426], ["In", "1c", "1/3", "2/3", 0], ["In", "1f", "2/3", "1/3", 0.5], ["Se", "2h", "1/3", "2/3", 0.3517], ["S", "2i", "2/3", "1/3", 0.1453]], "relaxed_in": "r²SCAN+rVV10", "starting_structure": "a calculated one from the Open Quantum Materials Database"}, "values": {"conductivity_W_per_m_K": null}, "ground_state": {"method": "r²SCAN+rVV10", "program": "dft", "energy_above_hull_meV_per_atom": 73, "magnetic_order": "none"}, "notes_on_the_results": {"notes": ["The conductivity isn't settled, since the fitted force constants give imaginary phonons, among them one of 11i cm⁻¹ at q = (1/3, 1/3, 1/3) (in the Brillouin zone of P-6m2), moving the atoms mostly along c, with 99% of its kinetic energy on In (99% on In1), so the crystal may be unstable at 0 K in this method, though the error from the fit or the k-points can be as large in a soft mode.", "With the imaginary modes simply left out, phono3py gives 0.44 W/(m K) at 600 K, as a mean over directions, with principal values from 0.23 to 0.55. That is by relaxation times and tunnelling, and without four-phonon scattering. It may be far off, and counts as no value. In our test in DFT, five real crystals with modes of up to 110i cm⁻¹ came out at 0.3 to 1.9 times their measured conductivities.", "A separate calculation of its harmonic spectrum, by frozen waves, found no imaginary mode at its own wavevectors.", "The remaining notes are on the crystal's structure and ground state.", "At its size, the gap in r²SCAN+rVV10 is typically 20 to 40% too narrow, by our tests, and can be under half the real one."]}, "run_times": {"this_property": ["Drawing of randomly displaced supercells: 2 s on 4 vCPUs (Intel Xeon).", "r²SCAN+rVV10 single point, 56 runs: from 6 s (32 atoms, 8 k-points) to 32 s (40 atoms, 24 k-points) on 16 vCPUs (AMD EPYC), summing to 9.8 min.", "r²SCAN+rVV10 single point, 56 runs: from 16 s (24 atoms, 8 k-points) to 26 s (40 atoms, 4 k-points) on 4 vCPUs (AMD EPYC), summing to 19 min.", "r²SCAN DFPT permittivity and Born charges with their ground state (8 atoms, 98 k-points, further k-points of its own for the field's response): 17 s on 16 vCPUs (AMD EPYC).", "phono3py, harmonic phonons, after a fit of force constants to given forces (8 atoms, 1,445 q-points): 28 s on 16 vCPUs (AMD EPYC).", "phono3py, phonon Boltzmann transport by relaxation times with three-phonon scattering, after a fit of force constants to given forces (8 atoms, 1,445 q-points): 3.9 min on 16 vCPUs (AMD EPYC).", "Together these used 5.1 vCPU-hours."]}}